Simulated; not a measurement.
{"formula": "C15H14N4O", "space_group": "P2_1", "property": "electric field gradients and quadrupole couplings", "method": {"name": "r²SCAN+rVV10", "program": "dft", "known_error": "In our tests on 74 crystals, 83 quadrupole couplings of various elements lay typically 10% from the measured ones, and within 25% four times in five, though small ones can be far off."}, "notes": ["The gradients are for atoms at rest. Vzz is the tensor's principal value of largest size. A coupling is the size of eQVzz/h, for the isotope's tabulated quadrupole moment Q (Stone, IAEA, INDC(NDS)-0833, 2021). A site's number counts its element's sites in the structure's order.", "Our tests had no ²H, and no ¹⁴N in a molecule. Where water or a CH₃, NH₃ or NH₄ group turns, a measured coupling is an average, and can be far smaller.", "The remaining notes are on the crystal's structure and ground state.", "In a crystal of molecules, the gap in r²SCAN+rVV10 was typically 35 to 45% narrower than by G₀W₀ in our tests."], "caution": "Some of these results are doubtful; see the notes after them.", "structure": {"cell": {"a": 8.621, "b": 9.027, "c": 8.956, "beta": 110.04}, "sites": [["C", "2a", -0.0517, -0.0017, 0.6194], ["C", "2a", 0.0949, 0.5, 0.9902], ["C", "2a", 0.0047, 0.4636, 0.8349], ["C", "2a", 0.1223, 0.9009, -0.0738], ["C", "2a", 0.0312, 0.4698, 0.1111], ["C", "2a", 0.1497, 0.8925, 0.2063], ["C", "2a", 0.2098, 0.8631, 0.0822], ["C", "2a", 0.2329, 0.8548, 0.372], ["C", "2a", 0.3244, 0.2578, 0.7527], ["C", "2a", 0.3784, 0.7862, 0.4402], ["C", "2a", 0.4028, 0.3426, 0.6739], ["C", "2a", 0.3959, 0.1936, 0.1565], ["C", "2a", 0.3997, 0.2208, 0.3085], ["C", "2a", 0.5073, 0.6114, 0.3024], ["C", "2a", 0.4383, 0.702, 0.8342], ["H", "2a", -0.1336, 0.0567, 0.5162], ["H", "2a", 0.1763, 0.8793, 0.8357], ["H", "2a", 0.3295, 0.8129, 0.1064], ["H", "2a", 0.0541, 0.4912, 0.7418], ["H", "2a", -0.0418, 0.8815, 0.5905], ["H", "2a", -0.0711, 0.5484, 0.3427], ["H", "2a", 0.2142, 0.5532, 0.0206], ["H", "2a", 0.1677, 0.8815, 0.453], ["H", "2a", 0.2312, 0.2919, 0.8009], ["H", "2a", 0.2893, 0.1673, 0.0547], ["H", "2a", 0.3963, 0.4581, 0.6424], ["H", "2a", 0.3031, 0.2264, 0.359], ["H", "2a", 0.4325, 0.5182, 0.3114], ["H", "2a", 0.3885, 0.6836, -0.0722], ["O", "2a", 0.1244, 0.5124, 0.26], ["N", "2a", 0.3373, 0.7327, 0.6878], ["N", "2a", 0.3814, 0.1143, 0.7672], ["N", "2a", 0.4384, 0.7442, 0.6012], ["N", "2a", 0.4889, 0.7479, 0.3611]], "relaxed_in": "r²SCAN+rVV10", "starting_structure": "a measured one from the Crystallography Open Database"}, "values": {"sites": {"C1": {"Vzz_1e21_V_per_m2": 4.59, "asymmetry": 0.13}, "C2": {"Vzz_1e21_V_per_m2": 2.16, "asymmetry": 0.29}, "C3": {"Vzz_1e21_V_per_m2": 2.73, "asymmetry": 0.26}, "C4": {"Vzz_1e21_V_per_m2": 2.31, "asymmetry": 0.28}, "C5": {"Vzz_1e21_V_per_m2": -3.64, "asymmetry": 0.08}, "C6": {"Vzz_1e21_V_per_m2": 1.9, "asymmetry": 0.62}, "C7": {"Vzz_1e21_V_per_m2": 2.9, "asymmetry": 0.11}, "C8": {"Vzz_1e21_V_per_m2": 2.29, "asymmetry": 0.19}, "C9": {"Vzz_1e21_V_per_m2": -1.79, "asymmetry": 0.38}, "C10": {"Vzz_1e21_V_per_m2": 2.91, "asymmetry": 0.12}, "C11": {"Vzz_1e21_V_per_m2": -2.44, "asymmetry": 0.67}, "C12": {"Vzz_1e21_V_per_m2": 1.83, "asymmetry": 0.31}, "C13": {"Vzz_1e21_V_per_m2": -2.56, "asymmetry": 0.35}, "C14": {"Vzz_1e21_V_per_m2": -2.32, "asymmetry": 0.35}, "C15": {"Vzz_1e21_V_per_m2": 2.0, "asymmetry": 0.92}, "H1": {"Vzz_1e21_V_per_m2": 2.7, "asymmetry": 0.1, "isotope": "2H", "quadrupole_coupling_size_MHz": 0.187, "highest_NQR_line_MHz": 0.145}, "H2": {"Vzz_1e21_V_per_m2": 2.82, "asymmetry": 0.11, "isotope": "2H", "quadrupole_coupling_size_MHz": 0.195, "highest_NQR_line_MHz": 0.151}, "H3": {"Vzz_1e21_V_per_m2": 2.95, "asymmetry": 0.08, "isotope": "2H", "quadrupole_coupling_size_MHz": 0.204, "highest_NQR_line_MHz": 0.157}, "H4": {"Vzz_1e21_V_per_m2": 2.86, "asymmetry": 0.07, "isotope": "2H", "quadrupole_coupling_size_MHz": 0.198, "highest_NQR_line_MHz": 0.151}, "H5": {"Vzz_1e21_V_per_m2": 2.67, "asymmetry": 0.1, "isotope": "2H", "quadrupole_coupling_size_MHz": 0.185, "highest_NQR_line_MHz": 0.143}, "H6": {"Vzz_1e21_V_per_m2": 2.62, "asymmetry": 0.09, "isotope": "2H", "quadrupole_coupling_size_MHz": 0.181, "highest_NQR_line_MHz": 0.14}, "H7": {"Vzz_1e21_V_per_m2": 2.94, "asymmetry": 0.08, "isotope": "2H", "quadrupole_coupling_size_MHz": 0.203, "highest_NQR_line_MHz": 0.156}, "H8": {"Vzz_1e21_V_per_m2": 2.84, "asymmetry": 0.08, "isotope": "2H", "quadrupole_coupling_size_MHz": 0.196, "highest_NQR_line_MHz": 0.151}, "H9": {"Vzz_1e21_V_per_m2": 2.94, "asymmetry": 0.09, "isotope": "2H", "quadrupole_coupling_size_MHz": 0.203, "highest_NQR_line_MHz": 0.157}, "H10": {"Vzz_1e21_V_per_m2": 3.02, "asymmetry": 0.06, "isotope": "2H", "quadrupole_coupling_size_MHz": 0.209, "highest_NQR_line_MHz": 0.159}, "H11": {"Vzz_1e21_V_per_m2": 2.99, "asymmetry": 0.09, "isotope": "2H", "quadrupole_coupling_size_MHz": 0.206, "highest_NQR_line_MHz": 0.16}, "H12": {"Vzz_1e21_V_per_m2": 2.98, "asymmetry": 0.09, "isotope": "2H", "quadrupole_coupling_size_MHz": 0.206, "highest_NQR_line_MHz": 0.159}, "H13": {"Vzz_1e21_V_per_m2": 2.88, "asymmetry": 0.1, "isotope": "2H", "quadrupole_coupling_size_MHz": 0.199, "highest_NQR_line_MHz": 0.154}, "H14": {"Vzz_1e21_V_per_m2": 3.0, "asymmetry": 0.06, "isotope": "2H", "quadrupole_coupling_size_MHz": 0.207, "highest_NQR_line_MHz": 0.159}, "O": {"Vzz_1e21_V_per_m2": 17.2, "asymmetry": 0.7, "isotope": "17O", "quadrupole_coupling_size_MHz": 10.7, "highest_NQR_line_MHz": 2.96}, "N1": {"Vzz_1e21_V_per_m2": -8.71, "asymmetry": 0.96, "Vzz_axis": "at 33° to its shortest bond (to C)", "isotope": "14N", "quadrupole_coupling_size_MHz": 4.31, "highest_NQR_line_MHz": 4.26}, "N2": {"Vzz_1e21_V_per_m2": -8.47, "asymmetry": 0.07, "Vzz_axis": "at 51° to its shortest bond (to C)", "isotope": "14N", "quadrupole_coupling_size_MHz": 4.19, "highest_NQR_line_MHz": 3.21}, "N3": {"Vzz_1e21_V_per_m2": -6.23, "asymmetry": 0.43, "Vzz_axis": "at 87° to its shortest bond (to N)", "isotope": "14N", "quadrupole_coupling_size_MHz": 3.08, "highest_NQR_line_MHz": 2.64}, "N4": {"Vzz_1e21_V_per_m2": -6.34, "asymmetry": 0.22, "Vzz_axis": "at 90° to its shortest bond (to C)", "isotope": "14N", "quadrupole_coupling_size_MHz": 3.13, "highest_NQR_line_MHz": 2.52}}}, "ground_state": {"method": "r²SCAN+rVV10", "program": "dft", "energy_above_hull_meV_per_atom": 270, "magnetic_order": "none"}, "notes_on_the_results": {"notes": ["By Löwdin's projections, N1's p orbital along the axis of Vzz holds 1.54 electrons, and the two across it 1.13 each on average; N2's p orbital along the axis of Vzz holds 1.59 electrons, and the two across it 1.16 each on average; N4's p orbital along the axis of Vzz holds 1.50 electrons, and the two across it 1.19 each on average. These counts move charge from anions to cations, so they compare only between sites with like neighbours, and to about 0.03 electron. In our tests such counts followed large changes of a gradient, but not always those of about 10%.", "Where the asymmetry is near 1, Vzz's sign and axis say little.", "The remaining notes are on the crystal's structure and ground state.", "The crystal's relaxation moved far from the starting structure.", "Its cell's a ends 17% longer than in the measured structure from which it began, which is beyond the usual error."]}, "run_times": {"this_property": ["r²SCAN+rVV10 single point with electric field gradients (68 atoms, 60 k-points): 32 s on 16 vCPUs (AMD EPYC).", "r²SCAN+rVV10 single point (68 atoms, 60 k-points): 50 s on 16 vCPUs (AMD EPYC).", "Together these used 22 vCPU-minutes."]}}